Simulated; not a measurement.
{"property": "adsorption energy", "adsorbate": "WF6", "adsorbate_name": "tungsten hexafluoride", "adsorbate_formula": "F6W", "surface": "bare Ir(111)", "series": ["Adsorption of compounds of W on bare Ir(111), changing the ligands", "Adsorption of the compounds MF6 on bare Ir(111), changing the central atom M", "Adsorption of WF6 on the close-packed faces of bare metals, changing the metal"], "definition": "The energy of the slab with one adsorbate, less those of the relaxed clean slab and the free adsorbate, so that a negative one means binding. It has no zero-point, thermal or spin–orbit term.", "method": "Plane-wave PAW DFT, with a dipole correction and Gaussian smearing of 0.2 eV, extrapolated to none. r²SCAN+rVV10 relaxed the slabs at a cutoff of 570 eV with a shifted 2×2 mesh, and their energies are single points with a shifted 3×3 mesh. rev-vdW-DF2 and vdW-DF2 each relaxed the lowest structure and its references again, with no search of its own (so a looser form may be lower in it) and with the slab scaled to its own lattice, at 510 eV (570 for vdW-DF2). The free adsorbate is in a box, at Γ with 0.01 eV of smearing. The DFT code's cutoffs are the middle of a smooth edge, and its single points have its search for lower electronic states. The slab's runs have no spin, and that with the adsorbate was tested for a magnetic state.", "slab": "The slab was cut from the bulk crystal, with 4 atomic layers. The lowest 2 are held at the bulk's places. Its cell has 64 Ir, and one adsorbate on one side, which is 0.98 per nm².", "search": "The learned potential PET-MAD with D3 and another learned potential proposed poses from 240 starts and 48 further moves. DFT took a few steps in 10 trials, and went on to relax 4. The search was for the whole molecule, and didn't look for its reactions, whose products may lie much lower. Starts were put in contact, so a barrier may lie between the gas and a structure here.", "known_errors": "Against 16 measured energies of NH₃ and small organic molecules on Cu, Ag, Au and Pt, r²SCAN+rVV10 failed our check. It missed them by 0.22 eV on average (31% of their mean), always binding too strongly, and changes between like cases by 0.22 eV (42%). The other methods' errors in the energies were 11% in rev-vdW-DF2, 34% in vdW-DF2 and 55% in RPBE (4 cases). None of those adsorbates had F or W. Against the RPA on its own structures, on Cu, Ru, Mo and TiN, r²SCAN+rVV10 bound molecules more strongly by 0.42 eV on average (44%, in 38 cases), and atoms and radicals by 0.45 eV (12%, in 17). rev-vdW-DF2 did so by 21% and 13%. In 70 random cases, two searches that were at least as thorough as this one differed by over 0.05 eV in five (by up to 1.2 eV, or about 50%), and in a sixth only one of them found a minimum with the molecule whole. So a lower structure is missed in a few per cent or more. In 25 cases, 1.3 to 2 times the area moved the energy by 0.02 eV on average (1%), and 0.19 at most. On ten metallic faces two more held layers moved CO's and O's energies by 0.06 eV on average (2%), and by 0.13 at most. ", "adsorption_energy_eV": {"r²SCAN+rVV10": -0.45, "rev-vdW-DF2": -0.28, "vdW-DF2": -0.36}, "agreement": "The 3 functionals agree on the sign. They span 0.17 eV, or 38% of r²SCAN+rVV10's value.", "in_r²SCAN+rVV10": {"geometry": {"about": "A bond here is a distance within 0.4 Å of the sum of two covalent radii, or 0.3 Å with H.", "binding": "No atom of it is within bonding distance of the surface, and it has no ordinary hydrogen bond.", "pair_that_comes_nearest_to_a_bond_ang": {"adsorbate F to surface Ir": 2.87}, "height_of_its_lowest_F_over_the_outermost_Ir_ang": 2.87, "its_most_changed_bonds_free_and_adsorbed_ang": {"W–F": [[1.838, 1.854], [1.838, 1.853], [1.838, 1.853], [1.838, 1.839]]}, "largest_move_in_the_slab_but_for_H_ang": {"Ir": 0.0}, "shortest_distance_to_its_periodic_images_ang": 8.23}, "parts_of_the_energy_eV": {"straining_the_slab": 0.0, "straining_the_adsorbate": 0.01, "joining_the_two_in_those_shapes": -0.46}, "rVV10's_term_within_the_whole_eV": -0.34, "bader_charges_e": {"net_on_the_adsorbate's_atoms": -0.17}, "dipole_of_the_free_adsorbate_debye": 0.0, "work_function_clean_and_covered_eV": [5.63, 5.64], "d_band_centre_of_the_clean_site_from_the_fermi_level_eV": {"Ir": -2.32}, "other_relaxed_structures": [{"binding": "Its W is bonded to 1 Ir of the surface; 2 of its F are each bonded to 1 Ir of the surface.", "closest_bonds": ["adsorbate W (which had bonds to 6 F) to surface Ir, 2.49 Å", "adsorbate F (which had bonds to 1 W) to surface Ir, 2.06 Å"], "energy_from_the_same_zero_eV": -0.37}], "structure": {"about": "In Å, from the slab's nearest atom, with z along the outward normal.", "cell_ang": [[10.844, 0.0, 0.0], [-5.422, 9.391, 0.0], [0.0, 0.0, 28.0]], "adsorbate": ["W 0.02 1.53 3.97", "F -1.28 0.76 5.02", "F 1.32 2.29 2.89", "F 0.02 0.04 2.87", "F 1.34 0.76 5.01", "F -1.28 2.29 2.90", "F 0.03 3.03 5.04"], "nearest_atoms_of_the_slab": ["Ir 0.00 0.00 0.00", "Ir 1.36 2.35 0.00", "Ir -1.36 2.35 0.00", "Ir 2.71 0.00 0.00", "Ir -2.71 0.00 0.00", "Ir 1.36 -2.35 0.00", "Ir -1.36 -2.35 0.00", "Ir 0.00 4.70 0.00", "Ir 4.07 2.35 0.00", "Ir 2.71 4.70 0.00"]}}, "as_the_other_functionals_relaxed_it": {"rev-vdW-DF2": {"lattice_longer_by_percent": 0.6, "distance_from_its_F_to_Ir_ang": 3.09}, "vdW-DF2": {"lattice_longer_by_percent": 4.0, "distance_from_its_F_to_Ir_ang": 3.1}}, "orbital_levels_from_the_vacuum_eV": {"about": "An empty level within 1.2 eV of the vacuum is left out.", "r²SCAN+rVV10": {"free_adsorbate": {"highest_filled": -11.17, "lowest_empty": -5.23}}}, "runs_below": "They are those on the slab with its adsorbate, and any that ran out of memory. The references' had like inputs, and are left out with their warnings. The first steps were stopped after six on purpose, which the DFT code can call a failure.", "run_times": ["relaxations with a learned potential, and not DFT (71 atoms): 19 s on one shared H100.", "search for poses with the learned potential PET-MAD-S 1.6.0 and D3 (71 atoms): 1,166 s on 16 vCPUs (AMD EPYC).", "r²SCAN+rVV10 first steps from several poses in the DFT code, 3 runs (71 atoms): 532 to 1,081 s each on 8 vCPUs (AMD EPYC).", "r²SCAN+rVV10 relaxation, 3 runs (71 atoms): 71 to 1,134 s each on 8 vCPUs (AMD EPYC).", "r²SCAN+rVV10 single point (71 atoms): 1,437 s on 16 vCPUs (AMD EPYC).", "r²SCAN+rVV10 single point (71 atoms): 460 s on 8 vCPUs (AMD EPYC).", "rev-vdW-DF2 relaxation (71 atoms): 254 s on 8 vCPUs (AMD EPYC).", "rev-vdW-DF2 single point (71 atoms): 142 s on 8 vCPUs (AMD EPYC).", "vdW-DF2 relaxation (71 atoms): 293 s on 8 vCPUs (AMD EPYC).", "vdW-DF2 single point (71 atoms): 113 s on 8 vCPUs (AMD EPYC)."]}